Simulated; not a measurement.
{"formula": "Rb3TaF8", "space_group": "P6_3mc", "property": "electric field gradients and quadrupole couplings", "method": {"name": "r²SCAN", "program": "dft", "known_error": "In our tests on 74 crystals, 83 quadrupole couplings of various elements lay typically 10% from the measured ones, and within 25% four times in five, though small ones can be far off."}, "notes": ["The gradients are for atoms at rest. Vzz is the tensor's principal value of largest size. A coupling is the size of eQVzz/h, for the isotope's tabulated quadrupole moment Q (Stone, IAEA, INDC(NDS)-0833, 2021). A site's number counts its element's sites in the structure's order.", "Spin–orbit coupling is left out, which can move the gradients at and beside Ta. In our tests it moved some heavy elements' by next to nothing, and Bi's in Bi₂Se₃ by over half.", "The remaining notes are on the crystal's structure and ground state.", "The gap of a halide in r²SCAN is typically 25 to 35% too narrow, by our tests."], "caution": "The crystal's structure or ground state is in some doubt; see the notes after the results.", "values": {"sites": {"Rb": {"Vzz_1e21_V_per_m2": -3.38, "asymmetry": 0.06, "Vzz_axis": "at right angles to c", "isotope": "87Rb", "quadrupole_coupling_size_MHz": 10.9, "highest_NQR_line_MHz": 5.47}, "Ta": {"Vzz_1e21_V_per_m2": -11.3, "asymmetry": 0.0, "isotope": "181Ta", "quadrupole_coupling_size_MHz": 868, "highest_NQR_line_MHz": 186}, "F1": {"Vzz_1e21_V_per_m2": -1.08, "asymmetry": 0.0}, "F2": {"Vzz_1e21_V_per_m2": 8.96, "asymmetry": 0.0}, "F3": {"Vzz_1e21_V_per_m2": 7.62, "asymmetry": 0.62}, "F4": {"Vzz_1e21_V_per_m2": 7.69, "asymmetry": 0.18}}}, "structure": {"cell": {"a": 8.55, "c": 6.547}, "sites": [["Rb", "6c", 0.1564, 0.8436, 0], ["Ta", "2b", "1/3", "2/3", 0.4957], ["F", "2a", 0, 0, 0.2549], ["F", "2b", "1/3", "2/3", 0.796], ["F", "6c", 0.2057, 0.7943, 0.571], ["F", "6c", 0.4343, 0.5657, 0.2997]], "relaxed_in": "r²SCAN", "starting_structure": "a guess, made by putting other elements into another crystal's structure, and relaxing or resizing it with learned potentials"}, "ground_state": {"method": "r²SCAN", "program": "dft", "energy_above_hull_meV_per_atom": 0, "magnetic_order": "none"}, "notes_on_the_results": {"notes": ["Among the atoms of Rb, Vzz lies along 6 different directions.", "The remaining notes are on the crystal's structure and ground state.", "Learned potentials relaxed some other structures of this formula and put them higher, and DFT didn't calculate them, so one may still be lower."]}, "run_times": {"this_property": ["r²SCAN single point with electric field gradients (24 atoms, 150 k-points): 44 s on 4 vCPUs (Intel Xeon)."]}}